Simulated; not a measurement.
{"formula": "InAlCrF6", "space_group": "C2", "property": "effective masses", "method": {"name": "r²SCAN+U without spin–orbit coupling or phonons, as the bare bands' conductivity masses, averaged over each edge's carriers at 300 K", "program": "The DFT code and BoltzTraP2 26.3.1"}, "notes": ["A carrier's mass is the harmonic mean over directions.", "The distance to the next band is the least at one k-point, among the states within 0.1 eV of the edge.", "A density-of-states mass is that of one band with both spins which would hold as many carriers.", "Spin–orbit coupling on its heavy atoms can change the masses markedly.", "The moments are held in their order, which a real crystal may have lost at 300 K. Another order, even of nearly the same energy, can halve or double a heavy mass.", "Values are capped at 50 mₑ. A heavier mass is only rough, and the interpolation's noise can make it far too light.", "These masses can depend strongly on the U, and with the same U two codes differed by a quarter in one of our tests. Real carriers in such a crystal may hop as small polarons, which are left out.", "Coordinates of k are in the reciprocal axes of the conventional cell.", "The remaining notes are on the crystal's structure and ground state.", "In our tests on five chlorides and bromides, the gap in r²SCAN with a U was up to 1.5 eV too narrow. We have tested no fluoride, whose gap may be several eV too narrow.", "r²SCAN+U can choose the wrong magnetic order, or give one to a crystal that really has none."], "caution": "Some of these results are doubtful; see the notes after them.", "values": {"electron_mass_mₑ": 11, "electron_masses_by_direction_mₑ": {"along b": 7.2, "at 16° from [101]": 12, "at 12° from [10−1]": 18}, "electron_density_of_states_mass_mₑ": 9.3, "effective_density_of_conduction_states_at_300_K_per_cm3": 7.1e+20, "conduction_bottom_at": "zone-boundary point k = (0, 1, 0.5)", "distance_to_the_next_conduction_band_of_its_spin_eV": 0.48, "distance_to_the_conduction_bottom_of_the_other_spin_eV": 0.4, "hole_mass_mₑ": 27, "hole_masses_by_direction_mₑ": {"at 22° from [10−1]": 18, "along b": 24, "at 19° from [101]": "over 50"}, "hole_density_of_states_mass_mₑ": 13, "effective_density_of_valence_states_at_300_K_per_cm3": 1.2e+21, "valence_top_at": "Γ", "distance_to_the_next_valence_band_of_its_spin_eV": 0.88, "distance_to_the_valence_top_of_the_other_spin_eV": 1.66}, "structure": {"cell": {"a": 5.537, "b": 8.86, "c": 5.88, "beta": 91.19}, "sites": [["In", "2a", 0, 0, 0], ["Al", "2b", 0, 0.3226, 0.5], ["Cr", "2b", 0, 0.6607, 0.5], ["F", "4c", 0.1165, 0.4801, 0.6758], ["F", "4c", 0.1304, 0.189, 0.6928], ["F", "4c", 0.2144, 0.816, 0.6516]], "relaxed_in": "r²SCAN+U (U = 1 eV on Cr)", "starting_structure": "a calculated one from the Alexandria database"}, "ground_state": {"method": "r²SCAN+U", "program": "dft", "energy_above_hull_meV_per_atom": 105, "magnetic_order": "ferromagnetic", "kind_of_order_is_decided_in_this_method": false}, "notes_on_the_results": {"notes": ["Holes, whose edge lies at Γ: 18.4 mₑ at 22° from [10−1], 23.6 along b and 68 at 19° from [101], with a harmonic mean of 26.9. Their density-of-states mass, that of one band with both spins which would hold as many carriers as all their valleys do, is 13.0 mₑ. At the edge's own wavevector, the next band of its spin lies 1.01 eV lower. Among the states within 0.1 eV of the edge, that vertical distance falls to about 0.88 eV. The other spin's edge lies about 1.66 eV lower.", "HSE06 puts the conduction bottom at zone-boundary point k = (0.5, 0.5, 0), so the electrons' masses may differ from these.", "HSE06 puts the valence top near k = (0.08, 0, 0.22), so the holes' masses may differ from these.", "The gap of these bands, 2.20 eV, is well under HSE06's, 3.84, but HSE06 can overstate the gaps of such compounds, so either may be the nearer.", "The remaining notes are on the crystal's structure and ground state.", "The magnetic order is undecided, since the lowest states are too close to rank with confidence.", "The gap depends on the order: in r²SCAN+U and on the same k-points, another state, with opposed spins and no net moment, has a gap that is 0.07 eV wider."], "on_the_method": {"known_error": "We have no test on magnets or on bands as narrow as its electrons' and holes', whose masses depend strongly on the functional and the U, and whose real carriers often hop as small polarons."}}, "run_times": {"this_property": ["r²SCAN+U single point with band energies, 5 runs (9 atoms, 360 k-points, spin-polarised): from 17 s (bands at 2 k-points) to 35 s (bands at 320 k-points) on 16 vCPUs (AMD EPYC), summing to 2.2 min.", "BoltzTraP2, band interpolation and Boltzmann transport (9 atoms, 3 bands, 379 irreducible k-points): 3 s on 4 vCPUs (Intel Xeon).", "Together these used 36 vCPU-minutes."]}}